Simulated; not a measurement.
{"formula": "K2Cd2SeS2", "space_group": "C2/m", "property": "effective masses", "method": {"name": "r²SCAN+rVV10 without spin–orbit coupling or phonons, as the bare bands' conductivity masses, averaged over each edge's carriers at 300 K", "program": "The DFT code and BoltzTraP2 26.3.1", "known_error": "In our tests against HSE06 with spin–orbit coupling, r²SCAN's mean masses were 8% off for the electrons of 12 semiconductors and 13% off for the holes of nine, which were mostly too light."}, "notes": ["A carrier's mass is the harmonic mean over directions.", "The distance to the next band is the least at one k-point, among the states within 0.1 eV of the edge.", "Coordinates of k are in the reciprocal axes of the conventional cell.", "The remaining notes are on the crystal's structure and ground state.", "The gap in r²SCAN+rVV10 is typically 20 to 30% too narrow, by our tests."], "structure": {"cell": {"a": 13.958, "b": 4.124, "c": 8.219, "beta": 122.86}, "sites": [["K", "4i", 0.4507, 0, 0.245], ["Cd", "4i", 0.201, 0, 0.3113], ["Se", "2a", 0, 0, 0], ["S", "4i", 0.1711, 0, 0.6065]], "relaxed_in": "r²SCAN+rVV10", "starting_structure": "a calculated one from the Alexandria database"}, "values": {"electron_mass_mₑ": 0.27, "electron_masses_by_direction_mₑ": {"at 22° from [101]": 0.21, "along b": 0.29, "at 12° from [10−1]": 0.37}, "electron_density_of_states_mass_mₑ": 0.27, "effective_density_of_conduction_states_at_300_K_per_cm3": 3.5e+18, "conduction_bottom_at": "Γ", "distance_to_the_next_conduction_band_eV": 1.93, "hole_mass_mₑ": 1.1, "hole_masses_by_direction_mₑ": {"along b": 0.41, "at 11° from a": 7.6, "at 11° from the normal to the ab plane": 26}, "hole_density_of_states_mass_mₑ": 3.0, "effective_density_of_valence_states_at_300_K_per_cm3": 1.3e+20, "valence_top_at": "zone-boundary point k = (0, 0, 0.5)", "distance_to_the_next_valence_band_eV": 0.75}, "ground_state": {"method": "r²SCAN+rVV10", "program": "dft", "energy_above_hull_meV_per_atom": 53, "magnetic_order": "none"}, "run_times": {"this_property": ["r²SCAN+rVV10 single point with band energies, 2 runs (7 atoms, 48 k-points): 14 s (bands at 72 k-points) and 15 s (bands at 93 k-points) on 4 vCPUs (Intel Xeon).", "r²SCAN+rVV10 single point with band energies, 4 runs (7 atoms, 48 k-points): from 9 s (bands at 207 k-points) to 15 s (bands at 320 k-points) on 16 vCPUs (Intel Xeon), summing to 49 s.", "BoltzTraP2, band interpolation and Boltzmann transport (7 atoms, 2 bands, 592 irreducible k-points): 21 s on 4 vCPUs (AMD EPYC).", "Together these used 16 vCPU-minutes."]}}